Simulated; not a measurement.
{"formula": "BaSrSb2", "space_group": "Cm", "property": "relaxed structure and formation energy", "method": {"name": "r²SCAN+rVV10", "program": "dft"}, "notes": ["A learned potential took the relaxation's first steps, and DFT finished it. No distortion of lower symmetry was looked for, except any that an order of spins or orbitals brings, so the crystal may be unstable against one.", "The values with spin–orbit coupling rest on a further run, with no atom moved. All the others leave it out.", "The hull is built from a list of measured and predicted phases of these elements, in the same method. Most of those were relaxed by a learned potential and then loosely by DFT, which in a few left the potential's cell as it was.", "The states at the Fermi level are averaged over about 0.1 eV.", "A label such as Sb1 counts that element's sites, in the structure's order.", "The formation energy is relative to bcc Ba, fcc Sr (ferromagnetic in r²SCAN+rVV10, unlike the real metal; the moments lower that metal by about 8 meV per Sr atom) and rhombohedral Sb."], "structure": {"cell": {"a": 12.438, "b": 4.753, "c": 5.118, "beta": 100.56}, "sites": [["Ba", "2a", 0, 0, 0], ["Sr", "2a", 0.253, 0, 0.4894], ["Sb", "2a", 0.5336, 0, 0.5316], ["Sb", "2a", 0.7242, 0, 0.9464]], "relaxed_in": "r²SCAN+rVV10", "before_relaxation": {"source": "a calculated one from the Alexandria database", "space_group": "Cm", "cell": {"a": 12.628, "b": 4.788, "c": 5.152, "beta": 100.24}, "sites": [["Ba", "2a", 0, 0, 0], ["Sr", "2a", 0.2554, 0, 0.4959], ["Sb", "2a", 0.5365, 0, 0.5331], ["Sb", "2a", 0.7252, 0, 0.9532]]}}, "values": {"formation_energy_eV_per_atom": -1.118, "energy_above_hull_meV_per_atom": 86, "cohesive_energy_eV_per_atom": 3.56, "band_gap_eV": 0.0, "states_at_fermi_level_per_eV_per_atom": 0.12, "unenhanced_sommerfeld_coefficient_mJ_per_K2_per_mol_of_atoms": 0.29, "density_g_per_cm3": 5.23, "volume_Å3_per_atom": 37.18, "magnetic_order": "none", "formation_energy_with_spin_orbit_eV_per_atom": -1.12, "band_gap_with_spin_orbit_eV": 0.0, "states_at_fermi_level_with_spin_orbit_per_eV_per_atom": 0.13, "dimensions_of_bonding": 3, "is_polar": true, "nearest_neighbours_Å": {"Sb–Sb": 2.88, "Ba–Sb": 3.39, "Sr–Sb": 3.4}, "neighbours": {"Ba": "7 Sb at 3.39 to 3.71 Å and 1 Sr at 3.65 Å", "Sr": "7 Sb at 3.40 to 3.65 Å and 1 Ba at 3.65 Å", "Sb1": "1 Sb at 2.88 Å, 4 Ba (2 at 3.45 and 2 at 3.58 Å) and 3 Sr (1 at 3.46 and 2 at 3.65 Å)", "Sb2": "1 Sb at 2.88 Å, 3 Ba (1 at 3.39 and 2 at 3.71 Å) and 4 Sr (2 at 3.40 and 2 at 3.62 Å)"}, "lowest_mixture_of_other_formulas": [{"formula": "Ba2Sr3Sb4", "space_group": "P2_1/c", "share_of_atoms": 0.562, "formation_energy_eV_per_atom": -1.295, "structure_is_by_analogy": true}, {"formula": "Ba2Sb3", "space_group": "P2_1/c", "share_of_atoms": 0.312, "formation_energy_eV_per_atom": -1.057, "structure_is_from": "the Materials Project"}, {"formula": "SrSb", "space_group": "P-62m", "share_of_atoms": 0.125, "formation_energy_eV_per_atom": -1.161, "structure_is_by_analogy": true}], "energy_above_that_mixture_meV_per_atom": 86}, "notes_on_the_results": {"notes": ["Another structure of this formula, one from OQMD in space group P-62m, lies 72 meV per atom below the crystal. That structure has a formation energy of −1.189 eV per atom and 40.1 Å³ per atom, and is listed with 12 atoms in its primitive cell. On its own mesh of k-points, that structure's gap is 0.3 eV in r²SCAN+rVV10 (a full calculation, which looks between those k-points, may find it up to 1 eV narrower, or closed).", "No moments survive from a start with parallel spins.", "It has no gap, as the valence and conduction bands overlap, by at least 0.45 eV.", "With spin–orbit coupling it has no gap, as the valence and conduction bands overlap by at least 0.45 eV. Without it there is none, as they overlap by at least 0.45 eV. The two overlaps come from different k-points, so a change in them needn't all be the coupling's."], "on_the_method": {"known_error": "On compounds with a large volume per atom in our tests, it missed measured formation enthalpies by 0.06 eV per atom and volumes by 1.7% on average. Its competing phases and elements may have used any of our builds. Put on one zero, their energies agreed within 0.13 meV per atom in nine of ten, but about one magnetic run in fifty ended in another state."}}, "run_times": {"relaxation_and_ground_state": ["The learned potential PET-MAD, first guess at the structure, which DFT may not use (4 atoms): 9 s on 4 vCPUs (AMD EPYC).", "r²SCAN+rVV10 single point, 3 runs (4 atoms): from 14 s (60 k-points, spin-polarised) to 23 s (240 k-points, spin-polarised, light settings) on 4 vCPUs (Intel Xeon), summing to 55 s.", "r²SCAN+rVV10 relaxation, 2 runs (4 atoms): 18 s (288 k-points, 8 steps) and 52 s (1,536 k-points, 6 steps) on 16 vCPUs (Intel Xeon).", "r²SCAN+rVV10 single point with band energies, 2 runs (4 atoms, 360 k-points): 13 s (bands at 419 k-points) and 41 s (bands at 1,520 k-points) on 16 vCPUs (Intel Xeon).", "r²SCAN+rVV10 single point with band energies (4 atoms, 360 k-points, bands at 10 k-points): 19 s on 4 vCPUs (Intel Xeon).", "r²SCAN+rVV10 single point with density of states (4 atoms, 1,125 k-points): 35 s on 16 vCPUs (Intel Xeon).", "r²SCAN+rVV10+SOC single point with density of states (4 atoms, 1,125 k-points): 81 s on 16 vCPUs (Intel Xeon).", "r²SCAN+rVV10+SOC single point with band energies (4 atoms, 1,125 k-points, bands at 12 k-points): 89 s on 16 vCPUs (Intel Xeon).", "Together these used 93 vCPU-minutes."]}}